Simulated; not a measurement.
{"conductor": "RuAl (CsCl type)", "boundary": "Σ5 (310)[001] symmetric tilt boundary", "disorientation_deg": 36.9, "guest": "Sn in place of Ru", "series": ["The resistance that guests add to the Σ5 (310)[001] symmetric tilt boundary of RuAl (CsCl type)", "The resistance that Sn adds to conductors' grain boundaries"], "method": "Landauer transmission at zero bias between two semi-infinite perfect crystals, from plane-wave PAW DFT in our DFT code, in r²SCAN, PBEsol and LAK (the meta-GGA of Lebeda, Aschebrock and Kümmel), all on one structure. The junction's potential comes from a slab of 102 atoms, with about 15 Å or more of each crystal, k-points that span 38 Å or more, a Gaussian smearing of 0.1 eV and no search for lower electronic states. Each crystal's potential comes from a bulk run of its own. The plane waves fade out smoothly around 450 eV in r²SCAN, 360 eV in PBEsol and 570 eV in LAK. The conductance per area, G, is averaged over the electrons' energies at 300 K, with the atoms at rest, and is summed over 712 inequivalent k-points in r²SCAN, which the program refined. With G₁ and G₂ the perfect crystals' ballistic conductances, the specific resistance is 1/G − (1/G₁ + 1/G₂)/2, a formula that takes the arriving electrons' directions to be randomised. 1 fΩ m² is 10⁻¹⁵ Ω m². Those sizes and methods are of the cell with 3.55 guests per nm². The clean boundary has the same cutoffs, in its own repeat.", "structure_found_by": "The clean boundary is flat, ordered and at 0 K. 759 trials on interatomic potentials, ranked by the learned potential PET-MAD, proposed its forms, at the crystal's own composition. r²SCAN relaxed the best in a periodic bicrystal, whose boundaries are about 13 Å apart, and this is the lowest that ended soundly, or the simplest that ties with it. It was then set between two perfect crystals at r²SCAN's lattice, which were held at the offset of that bicrystal's grains, and r²SCAN relaxed the 18 Å between them again, in a slab with about 7 Å or more of each. At 1.18 guests per nm², a learned potential proposed the guest's sites, r²SCAN relaxed 6 of them, and the lowest sound one was taken. Each denser cell starts from that site in a smaller repeat, with no new search, so it needn't be the lowest form at its coverage, and whether it would form wasn't calculated. Every cell was relaxed as a bicrystal with guests at one of its two boundaries, whose grains could part and slide, and then between perfect crystals as the clean one was. The guests are an ordered array, and not a random one. The dilute guest had no moment over 0.1 μB, so no cell has spin.", "tests": "On 15 ordered grain boundaries in 11 conductors, 25 Å of each crystal in the slab changed the resistance by at most 0.5%. Relaxing a region about 10 Å thicker around each of those boundaries changed its resistance by at most 2%. As a second code, SIESTA with TBtrans repeated 200 of our smaller ordered boundaries in PBEsol, on the same structures and by the same formula. Of those, 95 had a guest, and 183 were drawn at random. It gave no result on 2 more. Our DFT code's whole resistance differed from SIESTA's by a median 1.3%, and by at most 20%. In seven null tests, in which the guest was the host's own atom in a shaken supercell, the resistance came within 1.5% of the clean boundary's, and our margin for a real change is twice that. Without the refined run, what the guests add in the main method moved by a median 0.2% of the clean boundary's resistance, and by at most 3%, in 51 cells of 19 cases. A null test at copper's coherent twin was then 3.6% off, so without that run the margin is 7% at a boundary that reflects under a tenth.", "lab_check": "We found no usable measurement of what a known amount of an impurity adds to a boundary's resistance. On elemental metals' clean boundaries this method missed its lab check, as in earlier studies, since real polycrystals resisted up to several times as much.", "the_dilute_site": {"about": "In r²SCAN, PBEsol and RPBE, on r²SCAN's structures, scaled to each method's lattice, at a fixed length and at 0 K. A negative energy favours the boundary over the guest's lowest such site in the bulk. That form was also relaxed in a larger cell, of 432 sites, and these energies count from there. In 20 tests, twice the area moved such an energy by about 0.04 eV on average (3 to 6% of the mean size), and by 0.2 eV at most. The lab check above isn't of these energies.", "sort": "in place of Ru", "distance_from_the_boundary's_plane_A": 0.21}, "by_coverage": [{"guests_per_nm2": 1.18, "guests'_spacing_along_their_rows_and_between_those_A": [8.9, 9.5], "doubts": ["Some of these results are doubtful; see the notes after them."], "results": {"r²SCAN": {"specific_resistance_fOhm_m2": 2.4, "conductance_per_fOhm_m2": 0.3163, "perfect_crystal's_ballistic_conductance_per_fOhm_m2": 1.31, "percent_of_channels_reflected": 75.8, "program's_estimate_of_the_k_sum's_error_in_the_conductance_percent": 0.6}, "PBEsol": {"specific_resistance_fOhm_m2": 2.23, "conductance_per_fOhm_m2": 0.3345, "perfect_crystal's_ballistic_conductance_per_fOhm_m2": 1.31, "percent_of_channels_reflected": 74.5, "program's_estimate_of_the_k_sum's_error_in_the_conductance_percent": 0.7}, "LAK": {"specific_resistance_fOhm_m2": 2.6, "conductance_per_fOhm_m2": 0.2966, "perfect_crystal's_ballistic_conductance_per_fOhm_m2": 1.3, "percent_of_channels_reflected": 77.2, "program's_estimate_of_the_k_sum's_error_in_the_conductance_percent": 0.7}}, "clean_boundary's_specific_resistance_fOhm_m2": {"r²SCAN": 2.39, "PBEsol": 2.24, "LAK": 2.57}, "added_resistance_fOhm_m2": {"r²SCAN": 0.0, "PBEsol": -0.02, "LAK": 0.03}, "added_as_percent_of_the_clean": {"r²SCAN": 0, "PBEsol": -1, "LAK": 1}, "agreement": "The change is within our margin of 3% in every method.", "in_r²SCAN": {"guest's_neighbours_within_1.25_times_its_shortest_bonds_A": {"Al": [2.54, 2.69, 2.83, 3.08], "Ru": [2.58, 2.58, 2.91, 2.92]}, "widening_over_the_clean_boundary_A": 0.09, "grains'_slide_from_the_start_A": 0.05, "largest_change_in_a_distance_under_3.5_A_from_the_start_A": 0.03, "guest's_Bader_charge_e": -0.03}, "notes_on_the_results": {"doubts": ["In r²SCAN and PBEsol and LAK this cell or the clean one lacks the second, refined self-consistent run, so their difference is less sure.", "In the transmission's longer slab r²SCAN leaves a force of 0.11 eV/Å on a relaxed atom."]}}, {"guests_per_nm2": 3.55, "guests'_spacing_along_their_rows_and_between_those_A": [3.0, 9.4], "doubts": ["Some of these results are doubtful; see the notes after them."], "results": {"r²SCAN": {"specific_resistance_fOhm_m2": 2.52, "conductance_per_fOhm_m2": 0.3041, "perfect_crystal's_ballistic_conductance_per_fOhm_m2": 1.31, "percent_of_channels_reflected": 76.7, "program's_estimate_of_the_k_sum's_error_in_the_conductance_percent": 0.9}, "PBEsol": {"specific_resistance_fOhm_m2": 2.37, "conductance_per_fOhm_m2": 0.319, "perfect_crystal's_ballistic_conductance_per_fOhm_m2": 1.31, "percent_of_channels_reflected": 75.7, "program's_estimate_of_the_k_sum's_error_in_the_conductance_percent": 0.8}, "LAK": {"specific_resistance_fOhm_m2": 2.71, "conductance_per_fOhm_m2": 0.2879, "perfect_crystal's_ballistic_conductance_per_fOhm_m2": 1.3, "percent_of_channels_reflected": 77.9, "program's_estimate_of_the_k_sum's_error_in_the_conductance_percent": 0.8}}, "clean_boundary's_specific_resistance_fOhm_m2": {"r²SCAN": 2.39, "PBEsol": 2.24, "LAK": 2.57}, "added_resistance_fOhm_m2": {"r²SCAN": 0.13, "PBEsol": 0.13, "LAK": 0.14}, "added_as_percent_of_the_clean": {"r²SCAN": 5, "PBEsol": 6, "LAK": 5}, "agreement": "All 3 methods with a value have it raise the resistance, by 5% to 6%.", "in_r²SCAN": {"guest's_neighbours_within_1.25_times_its_shortest_bonds_A": {"Ru": [2.59, 2.59, 2.87, 2.87, 3.17, 3.17], "Al": [2.68, 2.72, 2.94, 3.05], "Sn": [2.98, 2.98]}, "widening_over_the_clean_boundary_A": 0.27, "grains'_slide_from_the_start_A": 0.22, "largest_change_in_a_distance_under_3.5_A_from_the_start_A": 0.35, "guest's_Bader_charge_e": "left out, as the program doubted its basins"}, "notes_on_the_results": {"doubts": ["In r²SCAN and PBEsol and LAK this cell or the clean one lacks the second, refined self-consistent run, so their difference is less sure.", "In the transmission's longer slab r²SCAN leaves a force of 0.11 eV/Å on a relaxed atom."]}}], "the_boundary": {"about": "In r²SCAN, for the clean boundary in the periodic bicrystal. A bond joins unlike atoms within 3.23 Å. An atom is disturbed if its neighbours lie, as a root mean square, over a tenth of the shortest bond from their places in either grain.", "lattice_constants_A": [2.983, 2.983, 2.983], "energy_J_m2": 1.424, "excess_volume_A3_per_A2": 0.25, "repeat's_area_A2": 28.1, "the_boundary's_plane_is": "no mirror or glide plane", "disturbed_atoms_per_nm2": 42.6, "net_bonds_missing_per_nm2": 21.3, "shortest_distances_A": {"bicrystal": {"Al–Al": 2.65, "Al–Ru": 2.41, "Ru–Ru": 2.57}, "bulk": {"Al–Al": 2.98, "Al–Ru": 2.58, "Ru–Ru": 2.98}}}, "structure_at_3.55_guests_per_nm2": {"guest's_place_among_the_atoms_between_counted_from_0": 19, "repeat_in_the_plane_A": [[2.983, 0.0, 0.0], [0.0, 9.4332, 0.0]], "lower_crystal": {"fills_the_heights_below_A": 3.121, "vectors_A": [[2.983, 0.0, 0.0], [0.0, 9.4332, 0.0], [0.0, -2.83, 0.9433]], "atoms_A": [["Ru", -1.491, 6.687, 4.536], ["Al", 0.001, 5.743, 6.422]]}, "atoms_between_A": [["Al", 0.001, 4.795, 3.59], ["Ru", 1.492, 0.075, 3.592], ["Al", 0.001, 1.969, 4.527], ["Ru", 1.493, 6.686, 4.523], ["Al", 0.001, 8.556, 5.5], ["Ru", 1.493, 3.857, 5.477], ["Al", 0.001, 5.755, 6.395], ["Ru", 1.493, 1.022, 6.405], ["Al", 0.001, 2.912, 7.348], ["Ru", 1.493, 7.598, 7.403], ["Ru", 1.493, 4.831, 8.293], ["Al", 0.001, 0.059, 8.274], ["Ru", 1.493, 1.963, 9.25], ["Al", 0.001, 6.609, 9.363], ["Al", 0.001, 3.914, 10.0], ["Ru", 1.493, 8.489, 10.202], ["Al", 0.001, 0.851, 10.946], ["Ru", 1.493, 5.571, 11.502], ["Al", 0.001, 7.786, 12.035], ["Sn", 0.001, 2.987, 12.562], ["Ru", 1.493, 0.594, 13.081], ["Al", 0.001, 5.706, 13.669], ["Ru", 1.493, 3.837, 14.503], ["Al", 0.001, 8.598, 14.636], ["Al", 0.001, 1.928, 15.422], ["Ru", 1.493, 6.696, 15.438], ["Ru", 1.493, 0.126, 16.367], ["Al", 0.001, 4.821, 16.424], ["Ru", 1.493, 2.931, 17.305], ["Al", 0.002, 7.662, 17.333], ["Al", 0.002, 1.064, 18.273], ["Ru", 1.493, 5.778, 18.29], ["Al", 0.002, 3.879, 19.2], ["Ru", 1.493, 8.607, 19.208], ["Al", 0.002, 6.719, 20.162], ["Ru", 1.493, 1.998, 20.157], ["Al", 0.002, 0.11, 21.097], ["Ru", 1.493, 4.824, 21.102]], "upper_crystal": {"fills_the_heights_above_A": 21.568, "vectors_A": [[-2.983, 0.0, 0.0], [0.0, -9.4332, 0.0], [0.0, 2.83, 0.9433]], "atoms_A": [["Ru", 1.493, 2.941, 17.323], ["Al", 0.002, 3.885, 19.21]]}}, "run_times": ["r²SCAN relaxation between two leads, in our DFT code (66 atoms): 15 s on one H200.", "r²SCAN relaxation of a bicrystal and its third vector, in our DFT code (156 atoms): 273 s on 32 vCPUs (AMD EPYC 9755).", "r²SCAN relaxation of a bicrystal and its third vector, in our DFT code (156 atoms): 15 s on one H200.", "r²SCAN relaxation between two leads, in our DFT code, 2 runs (66 to 198 atoms): 119 to 266 s each on 32 vCPUs (AMD EPYC 9755, Intel Xeon).", "r²SCAN transmission in our DFT code, 2 runs (102 to 306 atoms): 42 to 278 s each on one H100.", "PBEsol transmission in our DFT code (306 atoms): 238 s on one H100.", "LAK transmission in our DFT code (306 atoms): 372 s on one H100.", "PBEsol transmission in our DFT code, 2 runs (102 atoms): 696 to 819 s each on 32 vCPUs (Intel Xeon).", "LAK transmission in our DFT code, 2 runs (102 atoms): 1,128 to 1,784 s each on 32 vCPUs (Intel Xeon).", "r²SCAN relaxation of a bicrystal and its third vector, in our DFT code, 2 runs (52 atoms): 48 to 128 s each on 16 vCPUs (AMD EPYC, Intel Xeon 6975P-C).", "r²SCAN transmission in our DFT code (102 atoms): 1,075 s on 32 vCPUs (AMD EPYC 9755)."]}